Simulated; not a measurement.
{"formula": "Cu2Sn", "space_group": "P4/nmm", "property": "orbital make-up of the electronic states", "method": {"name": "r²SCAN, with Löwdin's projections of the states", "program": "our DFT code", "known_error": "In our tests on 61 crystals, our DFT code and VASP agreed within 0.05 eV on a centre and 1 point on a share nine times in ten, but another choice of orbitals often changes a share by 10 to 60% of itself, and typically moves a centre by 0.1 eV, or by 0.3 for an early metal's d and 0.7 for a metal's p."}, "notes": ["Our DFT code projects the states on free atoms' orbitals, made orthogonal by Löwdin's method, and our own script averages over energy, so counts and shares are approximate.", "A shell's centre is the mean energy of the middle 80% of its filled states, over all its element's atoms, and its marks are the means around their 10% and 90% points. Its count includes its share of the bonds, so a formally empty shell has one too.", "Energies are from the Fermi level, and states are counted down to −12 eV, or −17 for Sn 5s and Sn 5p. A shell may have gaps between its marks, so its centre is a mean and needn't be a level. Weight in a distant band can pull a mark far out, and the centre too.", "Densities of states are of both spins, and are converged to about 5%, except beside narrow peaks and in dips. Those at the Fermi level are averaged over about 0.1 eV, so beside a steep edge they take in its tail.", "The rest of the states lies in shells that aren't named, such as most elements' outer s, or in no orbital, as between the atoms. Most metals' empty p shells aren't projected on, so their neighbours' counts and shares take in part of that weight.", "These states are calculated without spin–orbit coupling, which would split Sn 5p.", "The remaining notes are on the crystal's structure and ground state.", "r²SCAN puts grey tin, the reference for Sn, about 0.1 eV per atom too far below white tin, the metal (against the real difference in Mehl et al., arXiv:2010.07168). So a metal's formation energy can be about 0.1 eV too high for each Sn atom, as our fit to measured intermetallics also finds, with a wide scatter. That changes its energy above the hull only where elemental Sn is a competing phase."], "values": {"filled_shells": {"Cu 3d": {"electrons_per_atom": 9.8, "centre_eV": -3.31, "lower_mark_eV": -4.5, "upper_mark_eV": -2.3}, "Sn 5s": {"electrons_per_atom": 1.6, "centre_eV": -7.29, "lower_mark_eV": -10.0, "upper_mark_eV": -1.6}, "Sn 5p": {"electrons_per_atom": 3.0, "centre_eV": -3.46, "lower_mark_eV": -7.0, "upper_mark_eV": -0.6}}, "states_at_the_fermi_level_per_eV_per_atom": 0.32, "mean_states_per_eV_per_atom_in_ranges_from_the_fermi_level": {"−1.5 to 0 eV": 0.41, "−0.3 to 0 eV": 0.32, "0 to 0.3 eV": 0.32, "0 to 1.5 eV": 0.26}, "shares_at_the_fermi_level_percent": {"Sn 5p": 51, "Cu 3d": 21, "Sn 5s": 7, "the rest": 21}, "states_at_the_fermi_level_per_eV_per_atom_of_its_element": {"Cu 3d": 0.098, "Sn 5s": 0.071, "Sn 5p": 0.49}}, "structure": {"origin_choice": 2, "cell": {"a": 3.9, "c": 6.191}, "sites": [["Cu", "2a", 0.75, 0.25, 0], ["Cu", "2c", 0.25, 0.25, 0.2618], ["Sn", "2c", 0.25, 0.25, 0.6889]], "relaxed_in": "r²SCAN", "starting_structure": "a calculated one from the Alexandria database"}, "ground_state": {"method": "r²SCAN", "program": "our DFT code", "energy_above_hull_meV_per_atom": 39, "magnetic_order": "none"}, "notes_on_the_results": {"notes": ["Within 1.5 eV of the Fermi level the density of states, per eV and atom and averaged over about 0.1 eV, is highest (0.52) at −1.45 eV. Within 1.5 eV of the Fermi level it is lowest (0.24) at +0.80 eV."]}, "run_times": {"this_property": ["Our DFT code, r²SCAN single point with density of states (6 atoms, 486 k-points, 3,179-point k-mesh for the density of states): 35 s on 4 vCPUs (AMD EPYC)."]}}